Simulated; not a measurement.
{"formula": "SrPbO3", "space_group": "Pnma", "property": "an insulator's gap by self-consistent GW, with excitons in the screening", "method": {"name": "QSGW with the vertex, starting from the crystal as relaxed in r²SCAN", "program": "VASP 6.6.1; our DFT code", "as_run": ["QSGW with the vertex, by VASP on top of our DFT code's G₀W₀, on the structure that r²SCAN relaxed in our DFT code, without spin–orbit coupling or phonons. Starting from HSE06, the levels and orbitals are iterated in both G and the screening, first plainly and then with the attraction between electrons and holes in the screening."], "by_quantity": ["band gap, least direct gap: QSGW with the vertex"], "in_general": "Quasiparticle self-consistent GW, with a vertex that adds the attraction between electrons and holes to its screening, and so removes most of plain QSGW's excess. A like method missed measured gaps by 0.3 eV on average over 101 crystals (Großmann and colleagues, 2025). Spin–orbit coupling and phonons, which both narrow gaps, are left out. Our DFT code calculates the first step and VASP the further cycles. Our own scripts extrapolate the first step in plane waves and k-points, add the cycles' change, corrected for their coarse mesh, and interpolate onto denser bands.", "caveats": ["The vertex's step is from 4 k-points, with 80 filled bands and 31 empty ones. The numerical error is about ±0.21 eV, its largest part from the vertex's bands and cycles."]}, "notes": ["QSGW with the vertex, by VASP on top of our DFT code's G₀W₀, on the structure that r²SCAN relaxed in our DFT code, without spin–orbit coupling or phonons. Starting from HSE06, the levels and orbitals are iterated in both G and the screening, first plainly and then with the attraction between electrons and holes in the screening.", "The attraction between electrons and holes makes the electrons screen more strongly, and that is what narrows the gap."], "values": {"band_gap_by_QSGW_with_the_vertex_in_eV": 2.01, "least_direct_gap_by_QSGW_with_the_vertex_in_eV": 2.01}, "structure": {"cell": {"a": 6.013, "b": 8.355, "c": 5.876}, "sites": [["Sr", "4c", 0.0491, 0.25, 0.4875], ["Pb", "4a", 0, 0, 0], ["O", "4c", 0.4639, 0.25, 0.597], ["O", "8d", 0.2045, 0.5511, 0.7016]], "relaxed_in": "r²SCAN", "starting_structure": "a measured one from the Crystallography Open Database"}, "notes_on_the_results": {"notes": ["Band gap by QSGW with the vertex: 2.01 eV, direct, at Γ. Other k-points, in another valley or along a flat band, lie so near an edge in energy that whether the gap is direct is too close to tell. Taken at face value, the valence band is 0.05 eV lower at a point near k = (0, 0.33, 0) than at Γ. Here k is in the reciprocal axes of the conventional cell.", "Between the two edge states HSE06 gives a gap of 1.38 eV, one step of GW from it gives 1.78, QSGW gives 2.28 and QSGW with the vertex gives 2.01.", "Spin–orbit coupling changes r²SCAN's gap by under 0.02 eV, which isn't included."], "on_the_method": {"uncertainty_of_the_calculation": {"band gap": "0.21 eV"}}}, "run_times": {"this_calculation": ["Our DFT code, G₀W₀@HSE06 quasiparticle energies with their ground state (20 atoms, 3×3×3 k-mesh, 754 bands, 100 eV screening cutoff): 1.8 min on 16 vCPUs (Intel Xeon).", "Our DFT code, G₀W₀@HSE06 quasiparticle energies with their ground state (20 atoms, 54 k-points, 754 bands, 100 eV screening cutoff): 62 s on 60 vCPUs (AMD EPYC).", "Our DFT code, G₀W₀@r²SCAN quasiparticle energies with their ground state, 3 runs (20 atoms, 2 k-points): from 13 s (754 bands, 100 eV screening cutoff) to 50 s (1,521 bands, 165 eV screening cutoff) on 4 vCPUs (Intel Xeon), summing to 89 s.", "Our DFT code, G₀W₀@r²SCAN quasiparticle energies with their ground state (20 atoms, 2 k-points, 2,910 bands, 260 eV screening cutoff): 1.9 min on 16 vCPUs (Intel Xeon).", "Our DFT code, r²SCAN single point with band energies (20 atoms, 36 k-points, bands at 14 k-points): 15 s on 4 vCPUs (Intel Xeon).", "Our DFT code, r²SCAN+SOC single point with band energies (20 atoms, 36 k-points, with a search for the band edges over many further k-points): 23 s on 16 vCPUs (AMD EPYC)."]}}